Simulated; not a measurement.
{"formula": "Al3BN4", "space_group": "Cm", "property": "effective masses", "method": {"name": "r²SCAN without spin–orbit coupling or phonons, as the bare bands' conductivity masses, averaged over each edge's carriers at 300 K", "program": "The DFT code and BoltzTraP2 26.3.1", "known_error": "In our tests against HSE06 with spin–orbit coupling, r²SCAN's mean masses were 8% off for the electrons of 12 semiconductors and 13% off for the holes of nine, which were mostly too light."}, "notes": ["A carrier's mass is the harmonic mean over directions.", "The distance to the next band is the least at one k-point, among the states within 0.1 eV of the edge.", "The remaining notes are on the crystal's structure and ground state.", "The gap in r²SCAN is typically 20 to 30% too narrow, by our tests."], "values": {"electron_mass_mₑ": 0.47, "electron_masses_by_direction_mₑ": {"along b": 0.32, "at 8° from the normal to the ab plane": 0.4, "at 8° from a": 1.3}, "electron_density_of_states_mass_mₑ": 0.52, "effective_density_of_conduction_states_at_300_K_per_cm3": 9.3e+18, "conduction_bottom_at": "Γ", "distance_to_the_next_conduction_band_eV": 1.03, "hole_mass_mₑ": 1.7, "hole_masses_by_direction_mₑ": {"along b": 0.86, "at 12° from a": 2.5, "at 12° from the normal to the ab plane": 4.2}, "hole_density_of_states_mass_mₑ": 2.5, "effective_density_of_valence_states_at_300_K_per_cm3": 9.7e+19, "valence_top_at": "Γ", "distance_to_the_next_valence_band_eV": 0.01}, "structure": {"cell": {"a": 10.835, "b": 2.993, "c": 5.17, "beta": 117.64}, "sites": [["Al", "2a", 0, 0, 0], ["Al", "2a", 0.2391, 0, 0.5791], ["Al", "2a", 0.4838, 0, 0.4781], ["B", "2a", 0.7332, 0, 0.0493], ["N", "2a", 0.0495, 0, 0.3857], ["N", "2a", 0.2869, 0, 0.2625], ["N", "2a", 0.5668, 0, 0.8904], ["N", "2a", 0.7998, 0, 0.8281]], "relaxed_in": "r²SCAN", "starting_structure": "an ordered model of a disordered alloy, made by putting other elements into a structure from the Materials Project or the Crystallography Open Database and relaxing it with the learned potential PET-OMat"}, "ground_state": {"method": "r²SCAN", "program": "dft", "energy_above_hull_meV_per_atom": 259, "magnetic_order": "none"}, "run_times": {"this_property": ["r²SCAN single point with band energies, 6 runs (8 atoms, 135 k-points): from 3 s (bands at 1 k-point) to 15 s (bands at 214 k-points) on 4 vCPUs (AMD EPYC), summing to 57 s.", "BoltzTraP2, band interpolation and Boltzmann transport (8 atoms, 4 bands, 724 irreducible k-points): 10 s on 4 vCPUs (AMD EPYC).", "Together these used 4.5 vCPU-minutes."]}}